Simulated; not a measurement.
{"formula": "BaGe4O9", "space_group": "P321", "property": "electronic permittivity and Born charges", "method": {"name": "HSE06 perturbation theory, with the ions held, on the structure from r²SCAN", "program": "dft", "known_error": "In our tests of HSE06 on 19 crystals without moments, the electronic permittivity was typically 2% from the measured one, and at worst 35% too low."}, "notes": ["The indices and the reflectance, at normal incidence, hold well below the gap and above the vibrations, and the polarisability is by Clausius and Mossotti's relation. A single permittivity is a mean over directions, and the single index and the reflectance follow from the mean electronic permittivity. The principal indices are listed lowest first, and the birefringence is their spread.", "Tensors have x along a and y in the plane of a and b, and a Born tensor is that of the atom at its site's listed position, with a row for each direction of the field. An element's sites are numbered in the structure's order.", "The structure's stability wasn't tested in HSE06.", "The remaining notes are on the crystal's structure and ground state.", "The gap in r²SCAN is typically 20 to 30% too narrow, by our tests."], "values": {"electronic_permittivity": 3.12, "refractive_index": 1.77, "principal_refractive_indices": [1.755, 1.774, 1.774], "birefringence": 0.019, "reflectance_below_the_gap": 0.077, "electronic_polarisability_Å3_per_formula_unit": 18.4, "electronic_permittivity_tensor": [[3.15, 0, 0], [0, 3.15, 0], [0, 0, 3.08]], "born_charges_e": [{"site": "Ba", "mean": 2.8, "tensor": [[3.18, 0, 0], [0, 2.89, 0.04], [0, 0.21, 2.33]]}, {"site": "Ge1", "mean": 4.07, "tensor": [[3.66, 0, 0], [0, 3.66, 0], [0, 0, 4.9]]}, {"site": "Ge2", "mean": 4.07, "tensor": [[3.68, -0.08, 0], [0.08, 3.68, 0], [0, 0, 4.85]]}, {"site": "Ge3", "mean": 3.46, "tensor": [[4.04, 0, 0], [0, 3.12, -0.37], [0, 0.26, 3.2]]}, {"site": "Ge4", "mean": 3.41, "tensor": [[3.94, 0.07, -0.03], [-0.13, 3.25, 0.05], [0.05, -0.33, 3.04]]}, {"site": "O1", "mean": -1.85, "tensor": [[-1.51, 0, 0], [0, -2.76, 0.4], [0, 0.39, -1.29]]}, {"site": "O2", "mean": -1.94, "tensor": [[-1.76, -0.13, -0.43], [-0.09, -1.97, -0.41], [-0.4, -0.33, -2.1]]}, {"site": "O3", "mean": -1.86, "tensor": [[-2.48, 0.62, -0.35], [0.64, -1.81, -0.11], [-0.18, -0.15, -1.29]]}, {"site": "O4", "mean": -1.95, "tensor": [[-1.99, -0.09, -0.62], [-0.11, -1.72, 0.13], [-0.55, 0.21, -2.13]]}, {"site": "O5", "mean": -1.89, "tensor": [[-1.67, 0.19, -0.4], [0.22, -1.93, 0.44], [-0.4, 0.36, -2.06]]}]}, "measured": ["Measured: refractive index 1.783 (at 589 nm, along c, polarizing microscope).", "Measured: refractive index 1.797 (at 589 nm, in the basal plane, polarizing microscope)."], "structure": {"cell": {"a": 11.65, "c": 4.755}, "sites": [["Ba", "3e", 0.332, 0, 0], ["Ge", "1a", 0, 0, 0], ["Ge", "2d", "1/3", "2/3", 0.101], ["Ge", "3f", 0.821, 0, 0.5], ["Ge", "6g", 0.1498, 0.6625, 0.5916], ["O", "3f", 0.5179, 0, 0.5], ["O", "6g", 0.0636, 0.1518, 0.2352], ["O", "6g", 0.1115, 0.7868, 0.6916], ["O", "6g", 0.182, 0.5884, 0.8752], ["O", "6g", 0.2502, 0.5137, 0.3256]], "relaxed_in": "r²SCAN", "starting_structure": "a calculated one from the Materials Project"}, "ground_state": {"method": "r²SCAN", "program": "dft", "energy_above_hull_meV_per_atom": 0, "magnetic_order": "none"}, "notes_on_the_results": {"notes": ["The field's k-mesh was a little too coarse. So the response is corrected by two thirds of the change that r²SCAN shows from that mesh to a converged one, since HSE06's electronic permittivity changed by about that share in our tests. Uncorrected, its mean is 3.11."]}, "run_times": {"this_property": ["HSE06 single point (42 atoms, 9 k-points): 70 s on 16 vCPUs (AMD EPYC).", "HSE06 DFPT permittivity and Born charges with their ground state (42 atoms, 9 k-points): 13 min on 16 vCPUs (AMD EPYC).", "r²SCAN DFPT permittivity and Born charges with their ground state, 2 runs (42 atoms): 4.6 min (20 k-points, 96-point k-mesh for the field's response in a reduced basis) and 4.8 min (9 k-points) on 16 vCPUs.", "Together these used 6.2 vCPU-hours."]}}